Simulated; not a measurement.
{"formula": "Ti4PdBi", "space_group": "C2/m", "property": "plasma frequency and Fermi velocity", "method": {"name": "r²SCAN", "program": "The DFT code and BoltzTraP2 26.3.1", "known_error": "In our tests on 28 metals, its plasma frequencies missed the measured ones by 13% in the median and were mostly too high, most of all in the magnets Fe and FeSn, at 1.7 and 2.6 times the measured."}, "notes": ["BoltzTraP2 interpolated the bands from 516 irreducible k-points. The sums over the Fermi surface are at 300 K, without spin–orbit coupling. The plasma frequency is Drude's, unscreened. All electrons are taken to have one mean free path λ, which isn't calculated. Correlations that make electrons heavier are left out.", "These are the figures of the magnetic order that is given, and can change much with that order."], "caution": "The crystal's structure or ground state is in some doubt; see the notes after the results.", "structure": {"cell": {"a": 9.989, "b": 3.39, "c": 6.635, "beta": 108.78}, "sites": [["Ti", "4i", 0.3271, 0, 0.6832], ["Ti", "4i", 0.338, 0, 0.1458], ["Pd", "2a", 0, 0, 0], ["Bi", "2c", 0, 0, 0.5]], "relaxed_in": "r²SCAN", "starting_structure": "a calculated one from the Alexandria database"}, "values": {"plasma_frequency_eV": 2.81, "rms_fermi_velocity_1e5_m_per_s": 2.51, "resistivity_times_mean_free_path_1e-16_ohm_m2": 17.0, "lowest_plasma_frequency_eV": 2.22, "highest_plasma_frequency_eV": 3.38, "resistivity_times_mean_free_path_along_best_axis_1e-16_ohm_m2": 12.0, "resistivity_times_mean_free_path_along_worst_axis_1e-16_ohm_m2": 24.2, "spin_polarisation_of_current_percent": -4}, "ground_state": {"method": "r²SCAN", "program": "dft", "energy_above_hull_meV_per_atom": 98, "magnetic_order": "ferromagnetic", "kind_of_order_is_decided_in_this_method": false}, "notes_on_the_results": {"notes": ["The plasma frequency is 3.38 eV along b, 2.71 at 9° from the normal to the ab plane and 2.22 at 9° from a, with a root mean square of 2.81.", "The resistivity times λ is 12.0 × 10⁻¹⁶ Ω m² along b, 19.1 at 2° from c and 24.2 at 2° from the normal to the bc plane, with a harmonic mean of 17.0.", "The mean plasma frequency is 1.95 eV for the majority spin and 2.02 eV for the minority spin, which add in squares. In these sums the two spins have 0.49 and 0.36 states per eV and atom, with root-mean-square velocities of 2.30 and 2.76 × 10⁵ m/s. With one relaxation time, the current's spin polarisation is 4%, in favour of the minority spin.", "The remaining notes are on the crystal's structure and ground state.", "The magnetic order is undecided, since the lowest states are too close to rank with confidence. DFT often gives a metal weak moments that the real one lacks, so this one's may not be real."]}, "run_times": {"this_property": ["r²SCAN single point with band energies, 3 runs (6 atoms, 972 k-points, spin-polarised): from 15 s (bands at 516 k-points) to 25 s (bands at 320 k-points) on 16 vCPUs (AMD EPYC), summing to 60 s.", "BoltzTraP2, band interpolation and Boltzmann transport, 2 runs (6 atoms, 12 bands): 5 s (218 irreducible k-points) and 9 s (516 irreducible k-points) on 4 vCPUs (AMD EPYC).", "Together these used 17 vCPU-minutes."]}}